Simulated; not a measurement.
{"formula": "HfNiGe", "space_group": "F-43m", "property": "refractive index and optical absorption", "method": {"name": "r²SCAN by independent particles, moved to HSE06's gap, without excitons, local fields, phonons or spin–orbit coupling", "program": "dft", "known_error": "In our tests on 54 crystals with direct gaps over 1.2 eV, it missed the refractive index measured below the gap by 3% on average, while Abbe numbers were about a quarter too high, and absorption near the edge was often only half the measured."}, "notes": ["The onsets share the error of HSE06's gap. In our tests on eight compounds of Cr, Fe, Co or Ni without moments, HSE06's gap was always wider than the measured one, by 0.5 to 2.3 eV, about as much as it lay above plain r²SCAN's.", "The remaining notes are on the crystal's structure and ground state.", "In an intermetallic compound, boride, carbide or silicide of a transition metal, the gap in r²SCAN can be too wide as well as too narrow."], "caution": "Some of these results are doubtful; see the notes after them.", "structure": {"cell": {"a": 5.818}, "sites": [["Hf", "4a", 0, 0, 0], ["Ni", "4c", 0.25, 0.25, 0.25], ["Ge", "4b", 0.5, 0.5, 0.5]], "relaxed_in": "r²SCAN", "starting_structure": "a calculated one from the Open Quantum Materials Database"}, "values": {"refractive_index_at_long_wavelengths": 4.15, "electronic_permittivity": 17.2, "refractive_index_at_589_nm": 5.49, "abbe_number": null, "onset_of_direct_absorption_at_1_per_μm_eV": 1.7, "onset_above_band_gap_eV": 0.99, "onset_of_direct_absorption_at_10_per_μm_eV": 1.85, "direct_absorption_at_589_nm_per_μm": 45, "efficiency_of_an_ideal_solar_cell_0.5_μm_thick_by_direct_absorption_percent": 8.4}, "ground_state": {"method": "r²SCAN", "program": "dft", "energy_above_hull_meV_per_atom": 0, "magnetic_order": "none"}, "notes_on_the_results": {"notes": ["Every transition is moved up by 0.15 eV, which makes the least direct gap 1.70 eV, as in HSE06. The band gap in HSE06 is 0.71 eV, and without phonons nothing is absorbed between the two.", "The transition across r²SCAN's least direct gap, at X, is allowed: its Kane energy 2|p|²/m is 1.40 eV, as a mean over polarisations. That is summed over the 2 transitions within about 0.03 eV of the lowest.", "Up to 9 eV, the mean ε₂, smoothed, has peaks of 23 at 2.2 eV, 27 at 3.9 eV and 16 at 5.1 eV.", "Light of 589 nm lies above the direct gap, so the index there is the real part of a complex one, which we haven't tested and which can change fast with the wavelength. The index doesn't rise from 656 nm to 486, where it is 5.97 and 4.16, so it has no Abbe number.", "Sunlight (AM1.5G) offers 60.0 mA/cm² above the band gap of 0.71 eV, of which a film 500 nm thick on a mirror, with no reflection at its front, absorbs 22.3 by direct transitions. With only the radiative loss of a perfect absorber with that gap, a film's efficiency would be 8.4%. With so indirect a gap a real film also absorbs with a phonon's help, as silicon does, and could be far more efficient.", "Spin–orbit coupling, which is left out, narrows the least direct gap by 0.21 eV, and may move the onsets by as much."]}, "run_times": {"this_property": ["HSE06 single point with band energies (3 atoms, 7×7×7 k-mesh, bands at 2 k-points): 15 s on 16 vCPUs (AMD EPYC).", "r²SCAN single point with independent-particle optics, 2 runs (3 atoms, 9×9×9 k-mesh): 7 s (1 k-point for the optics, 16 empty bands) and 27 s (21 empty bands) on 4 vCPUs (AMD EPYC).", "Together these used 6.3 vCPU-minutes."]}}